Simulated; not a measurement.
{"formula": "Hf6PdGa2", "space_group": "P-62m", "property": "electric field gradients and quadrupole couplings", "method": {"name": "r²SCAN", "program": "our DFT code", "known_error": "In our tests on 74 crystals, 83 quadrupole couplings of various elements lay typically 10% from the measured ones, and within 25% four times in five, though small ones can be far off."}, "notes": ["The gradients are for atoms at rest. Vzz is the tensor's principal value of largest size. A coupling is the size of eQVzz/h, for the isotope's tabulated quadrupole moment Q (Stone, IAEA, INDC(NDS)-0833, 2021). A site's number counts its element's sites in the structure's order.", "Spin–orbit coupling is left out, which can move the gradients at and beside Hf. In our tests it moved some heavy elements' by next to nothing, and Bi's in Bi₂Se₃ by over half.", "The gradient at Pd is what is left of large parts that cancel. In our repeats of gradients over 0.3 × 10²¹ V/m² that passed our other checks, our DFT code's and VASP's sizes differed by over a quarter at 3 of 36 sites of Pd and 12 of 55 of Pt."], "caution": "Some of these results are doubtful; see the notes after them.", "values": {"sites": {"Hf1": {"Vzz_1e21_V_per_m2": -16.7, "asymmetry": 0.9, "isotope": "177Hf", "quadrupole_coupling_size_MHz": 1360, "highest_NQR_line_MHz": 266}, "Hf2": {"Vzz_1e21_V_per_m2": -8.75, "asymmetry": 0.11, "isotope": "177Hf", "quadrupole_coupling_size_MHz": 713, "highest_NQR_line_MHz": 153}, "Pd": {"Vzz_1e21_V_per_m2": 20.4, "asymmetry": 0.0, "isotope": "105Pd", "quadrupole_coupling_size_MHz": 325, "highest_NQR_line_MHz": 97.6}, "Ga": {"Vzz_1e21_V_per_m2": 9.84, "asymmetry": 0.0, "Vzz_axis": "along c", "isotope": "69Ga", "quadrupole_coupling_size_MHz": 40.7, "highest_NQR_line_MHz": 20.3}}}, "structure": {"cell": {"a": 7.833, "c": 3.351}, "sites": [["Hf", "3f", 0.4013, 0, 0], ["Hf", "3g", 0.7328, 0, 0.5], ["Pd", "1a", 0, 0, 0], ["Ga", "2d", "1/3", "2/3", 0.5]], "relaxed_in": "r²SCAN", "starting_structure": "a calculated one from the Alexandria database"}, "ground_state": {"method": "r²SCAN", "program": "our DFT code", "energy_above_hull_meV_per_atom": 41, "magnetic_order": "none"}, "notes_on_the_results": {"notes": ["By Löwdin's projections, Ga's p orbital along the axis of Vzz holds 0.71 electrons, and the two across it 0.95 each on average. These counts move charge from anions to cations, so they compare only between sites with like neighbours, and to about 0.03 electron. In our tests such counts followed large changes of a gradient, but not always those of about 10%.", "At Hf1, Hf2 and Pd, a coarser mesh of k-points may change the gradient by up to a quarter, or by 0.04 × 10²¹ V/m² where it is small.", "Where the asymmetry is near 1, Vzz's sign and axis say little."]}, "run_times": {"this_property": ["Our DFT code, r²SCAN single point with electric field gradients (9 atoms, 2,904 k-points): 52 s on 16 vCPUs (Intel Xeon).", "Our DFT code, r²SCAN single point with electric field gradients (9 atoms, 1,216 k-points): 1.9 min on 4 vCPUs (Intel Xeon).", "Our DFT code, r²SCAN single point (9 atoms, 735 k-points): 95 s on 4 vCPUs (Intel Xeon).", "Together these used 28 vCPU-minutes."]}}